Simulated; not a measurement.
{"formula": "Mg8Rh4B", "space_group": "Fd-3m", "property": "Bader charges", "method": {"name": "r²SCAN, with Bader's analysis of the density", "program": "our DFT code", "known_error": "In our tests on over 100 crystals, our DFT code's and VASP's mean charges of an element differed by 0.01 e in the median, and by about 0.3 e at most, in perchlorates, where our DFT code's match a calculation with all the electrons."}, "notes": ["Sites are numbered by element in the order of the structure's list, and are given only where an element's atoms differ by 0.05 e or more.", "A Bader charge is not an oxidation state: in a salt it's usually smaller, and in an alloy it also counts how the atoms share the space.", "Our own script averages the atoms' charges, and gives any maximum of the density on a bond between two like atoms of a non-metal or metalloid to those atoms.", "Electrons between the atoms, as in an electride, count as an atom's unless the density has a maximum there."], "values": {"mean_charges_e": {"Mg": 1.49, "Rh": -2.99, "B": 0.06}, "charges_of_unlike_sites_e": {"Mg1": 1.57, "Mg2": 1.46}, "mean_basin_volumes_Å3": {"Mg": 7.2, "Rh": 39.6, "B": 7.7}}, "structure": {"origin_choice": 2, "cell": {"a": 12.148}, "sites": [["Mg", "16c", 0, 0, 0], ["Mg", "48f", 0.4241, 0.125, 0.125], ["Rh", "32e", 0.2205, 0.2205, 0.2205], ["B", "8a", 0.125, 0.125, 0.125]], "relaxed_in": "r²SCAN", "starting_structure": "a calculated one from the Materials Project"}, "ground_state": {"method": "r²SCAN", "program": "our DFT code", "energy_above_hull_meV_per_atom": 0, "magnetic_order": "none"}, "run_times": {"this_property": ["Our DFT code, r²SCAN single point with Bader charges (26 atoms, 6×6×6 k-mesh): 15 s on 16 vCPUs (AMD EPYC)."]}}